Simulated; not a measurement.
{"formula": "Ho2Ti3Si4", "space_group": "P4_12_12", "property": "electric field gradients and quadrupole couplings", "method": {"name": "r²SCAN", "program": "our DFT code", "known_error": "In our tests on 74 crystals, none a known magnet or with a U, 83 quadrupole couplings lay typically 10% from the measured ones, but small ones can be far off, and in four salts with nearly degenerate d orbitals Fe's Mössbauer splittings were mostly 1.6 to 3 times too large."}, "notes": ["The gradients are for atoms at rest. Vzz is the tensor's principal value of largest size. A coupling is the size of eQVzz/h, for the isotope's tabulated quadrupole moment Q (Stone, IAEA, INDC(NDS)-0833, 2021). A site's number counts its element's sites in the structure's order.", "The gradients are those of the magnetic state, whose order, uneven filling of the orbitals or slight distortion can give a site a gradient or an asymmetry that the structure's symmetry forbids. Where it makes a site's atoms differ, the largest is given. An NQR line leaves out the hyperfine field of that order, which would split it.", "In our tests on five metals of lanthanides with 4f in the core, each relaxed in both codes, our DFT code's and VASP's gradients at atoms other than the lanthanide and Pt differed by up to a quarter, and small ones and their asymmetries by more.", "Any hyperfine field from the 4f moments of Ho is left out.", "The remaining notes are on the crystal's structure and ground state.", "Ho is calculated as trivalent, with its 4f electrons held in the core, so their moment and levels are left out. Its PAW file is pslibrary's, regenerated with an added f projector that was set by agreement with VASP.", "r²SCAN can give a metal moments that are too large, or that the real one lacks, and can choose the wrong order."], "caution": "Some of these results are doubtful; see the notes after them.", "structure": {"cell": {"a": 7.027, "c": 12.892}, "sites": [["Ho", "8b", 0.0005, 0.3407, 0.0338], ["Ti", "4a", 0.6719, 0.6719, 0], ["Ti", "8b", 0.008, 0.1527, 0.6241], ["Si", "8b", 0.0474, 0.7092, 0.9358], ["Si", "8b", 0.1305, 0.2043, 0.8167]], "relaxed_in": "r²SCAN", "starting_structure": "a measured one from the Crystallography Open Database"}, "values": {"sites": {"Ho": {"Vzz_1e21_V_per_m2": null}, "Ti1": {"Vzz_1e21_V_per_m2": 2.25, "asymmetry": 0.26, "Vzz_axis": "at 88° to its shortest bond (to Si)", "isotope": "49Ti", "quadrupole_coupling_size_MHz": 13.5, "highest_NQR_line_MHz": 2.86}, "Ti2": {"Vzz_1e21_V_per_m2": 1.36, "asymmetry": 0.75, "Vzz_axis": "at 36° to its shortest bond (to Si)", "isotope": "49Ti", "quadrupole_coupling_size_MHz": 8.13, "highest_NQR_line_MHz": 1.64}, "Si1": {"Vzz_1e21_V_per_m2": 2.53, "asymmetry": 0.31}, "Si2": {"Vzz_1e21_V_per_m2": 1.85, "asymmetry": 0.87}}}, "ground_state": {"method": "r²SCAN", "program": "our DFT code", "energy_above_hull_meV_per_atom": 0, "magnetic_order_without_4f_moments": "ferromagnetic"}, "notes_on_the_results": {"notes": ["In 10²¹ V/m², Vzz comes out as +7.54 (asymmetry 0.53) at Ho. That isn't given as a value, since the 4f electrons are frozen as a round shell, which leaves out their own gradient.", "At Si1 and Si2, a coarser mesh of k-points may change the gradient by up to a quarter, or by 0.04 × 10²¹ V/m² where it is small.", "Where the asymmetry is near 1, Vzz's sign and axis say little."]}, "run_times": {"this_property": ["Our DFT code, r²SCAN single point with electric field gradients, 2 runs (36 atoms, spin-polarised): 1.7 min (100 k-points) and 2.5 min (192 k-points) on 16 vCPUs (AMD EPYC)."]}}